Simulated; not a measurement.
{"formula": "TiFe4Au", "space_group": "F-43m", "property": "relaxed structure and formation energy", "method": {"name": "r²SCAN", "program": "our DFT code", "known_error": "On magnetic metals in our tests, it missed measured formation enthalpies by 0.08 eV per atom and volumes by 2% on average. Its competing phases and elements may have used any of our builds. Put on one zero, their energies agreed within 0.13 meV per atom in nine of ten, but about one magnetic run in fifty ended in another state."}, "notes": ["A learned potential took the relaxation's first steps, and DFT finished it. No distortion of lower symmetry was looked for, except any that an order of spins or orbitals brings, so the crystal may be unstable against one.", "The values with spin–orbit coupling rest on a further run, with no atom moved and the spins started along c. All the others leave it out. In our tests on six compounds, our DFT code and VASP differed by 0.01 eV per atom on average in the coupling's effect on the formation energy.", "The hull is built from a list of measured and predicted phases of these elements, in the same method. Most of those were relaxed by a learned potential and then loosely by DFT, which in a few left the potential's cell as it was.", "In our tests the cohesive energies of 22 transition metals missed by 0.4 eV per atom on average, and a compound carries its elements' errors in proportion.", "The states at the Fermi level are averaged over about 0.1 eV.", "The formation energy is relative to ω-Ti (lower in r²SCAN than its usual form), ferromagnetic bcc Fe and fcc Au.", "Our list of phases has no other structure of this formula, so none was compared.", "r²SCAN puts the magnetic metals Cr, Fe and Co too low in energy beside many of their compounds, so one that has been made can seem unstable, most of all where that element is among its competing phases. In our tests, the formation energies of CoSb, Co₂P, Zr₂Co, HfCo₂, FeGe, FeSi and Cr₃Si lay about 0.1 to 0.2 eV per atom above measured ones, but those of Pt's alloys with Cr or Fe (CrPt₃, FePt, FePt₃ and Fe₃Pt) lay about as far below.", "r²SCAN can give a metal moments that are too large, or that the real one lacks, and can choose the wrong order."], "structure": {"cell": {"a": 6.859}, "sites": [["Ti", "4a", 0, 0, 0], ["Fe", "16e", 0.6263, 0.6263, 0.6263], ["Au", "4c", 0.25, 0.25, 0.25]], "relaxed_in": "r²SCAN", "before_relaxation": {"source": "a calculated one from the Alexandria database", "space_group": "F-43m", "cell": {"a": 6.828}, "sites": [["Ti", "4a", 0, 0, 0], ["Fe", "16e", 0.6259, 0.6259, 0.6259], ["Au", "4c", 0.25, 0.25, 0.25]]}}, "values": {"formation_energy_eV_per_atom": -0.108, "energy_above_hull_meV_per_atom": 69, "cohesive_energy_eV_per_atom": 4.57, "band_gap_eV": 0.0, "states_at_fermi_level_per_eV_per_atom": 0.47, "unenhanced_sommerfeld_coefficient_mJ_per_K2_per_mol_of_atoms": 1.11, "density_g_per_cm3": 9.64, "volume_Å3_per_atom": 13.44, "magnetic_order": "ferrimagnetic", "kind_of_order_is_decided_in_this_method": true, "net_moment_μB_per_formula_unit": 8.83, "formation_energy_with_spin_orbit_eV_per_atom": -0.12, "band_gap_with_spin_orbit_eV": 0.0, "states_at_fermi_level_with_spin_orbit_per_eV_per_atom": 0.4, "dimensions_of_bonding": 3, "is_polar": false, "nearest_neighbours_Å": {"Fe–Fe": 2.4, "Ti–Fe": 2.84, "Fe–Au": 2.85}, "neighbours": {"Ti": "12 Fe at 2.84 Å and 4 Au at 2.97 Å", "Fe": "6 Fe (3 at 2.40 and 3 at 2.45 Å), 3 Ti at 2.84 Å and 3 Au at 2.85 Å [icosahedron]", "Au": "12 Fe at 2.85 Å and 4 Ti at 2.97 Å"}, "lowest_mixture_of_other_formulas": [{"formula": "Fe", "share_of_atoms": 0.5}, {"formula": "TiFe2", "space_group": "Fd-3m", "share_of_atoms": 0.25, "formation_energy_eV_per_atom": -0.218, "structure_is_by_analogy": true}, {"formula": "TiAu2", "space_group": "Cmcm", "share_of_atoms": 0.25, "formation_energy_eV_per_atom": -0.489, "structure_is_from": "our own calculations"}], "energy_above_that_mixture_meV_per_atom": 69}, "notes_on_the_results": {"notes": ["The TiFe₂ in the mixture lies 7 meV per atom below a measured form, which is in space group P6_3/mmc (COD 1539904)."]}, "run_times": {"relaxation_and_ground_state": ["The learned potential PET-OMat, first guess at the structure, which DFT may not use (6 atoms): 12 s on 4 vCPUs (AMD EPYC).", "Our DFT code, r²SCAN single point (6 atoms, 5×5×5 k-mesh, spin-polarised): 10 s on 4 vCPUs (AMD EPYC).", "Our DFT code, r²SCAN single point (12 atoms, 256 k-points, spin-polarised, light settings): 40 s on 16 vCPUs (AMD EPYC).", "Our DFT code, r²SCAN relaxation (6 atoms, 8×8×8 k-mesh, spin-polarised, 5 steps): 12 s on 4 vCPUs (AMD EPYC).", "Our DFT code, r²SCAN relaxation (6 atoms, 8×8×8 k-mesh, spin-polarised, 7 steps): 18 s on 16 vCPUs (AMD EPYC).", "Our DFT code, r²SCAN single point, 13 runs: from 7 s (6 atoms, 8×8×8 k-mesh, light settings) to 69 s (12 atoms, 256 k-points, spin-polarised, light settings) on 4 vCPUs (AMD EPYC), summing to 6.2 min.", "Our DFT code, r²SCAN single point with band energies (6 atoms, 10×10×10 k-mesh, bands at 108 k-points, spin-polarised): 19 s on 4 vCPUs (AMD EPYC).", "Our DFT code, r²SCAN single point with density of states (6 atoms, 6×6×6 k-mesh, 12×12×12 k-mesh for the density of states, spin-polarised): 13 s on 4 vCPUs (AMD EPYC).", "Our DFT code, r²SCAN+SOC single point with density of states (6 atoms, 6×6×6 k-mesh, 12×12×12 k-mesh for the density of states): 21 s on 16 vCPUs (AMD EPYC).", "Together these used 50 vCPU-minutes."]}}